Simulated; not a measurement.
{"formula": "V6C5", "space_group": "P3_112", "property": "dilute substitutional solute", "of": {"solute": "Bi"}, "method": {"name": "r²SCAN supercell, relaxed in a fixed cell and corrected for its strain", "program": "dft", "known_error": "In pure non-magnetic metals, plain r²SCAN missed 22 measured heats of solution by 0.13 eV on average and up to 0.5, 32 changes of volume by 0.6 Å³ and up to 3.8, with transition metals' the worst, and 18 bindings with a vacancy by 0.07 eV and up to 0.2, and all three heats at saturation were 0.3 to 0.7 eV too high; no compound was checked."}, "notes": ["An element's sites are numbered in the order in which the structure lists them."], "caution": "The crystal's structure or ground state is in some doubt; see the notes after the results.", "structure": {"cell": {"a": 5.083, "c": 14.3}, "sites": [["V", "6c", 0.1357, 0.2475, 0.4094], ["V", "6c", 0.1109, 0.5844, 0.2509], ["V", "6c", 0.4719, 0.2223, 0.2518], ["C", "3a", 0.1078, 0.8922, "1/3"], ["C", "3a", 0.4439, 0.5561, "1/3"], ["C", "3a", 0.7798, 0.2202, "1/3"], ["C", "3b", 0.4461, 0.5539, "5/6"], ["C", "3b", 0.7798, 0.2202, "5/6"]], "relaxed_in": "r²SCAN", "starting_structure": "a measured one from the Crystallography Open Database"}, "values": {"replaces": "V", "site": ["V", "6c", 0.4719, 0.2223, 0.2518], "heat_of_solution_from_its_element_eV": 7.48, "chemical_potential_of_the_replaced_atom_for_that_heat_from_its_element_eV": -1.21, "heat_of_solution_at_saturation_eV": 7.48, "change_of_volume_Å3_per_solute_atom": 11.7}, "ground_state": {"method": "r²SCAN", "program": "dft", "energy_above_hull_meV_per_atom": 0, "magnetic_order": "none"}, "notes_on_the_results": {"notes": ["One atom of Bi took the place of one of V or C in a supercell of 99 atoms that repeats every 8.8 Å, and the atoms were relaxed in the fixed cell. Each of eight unlike sites was calculated.", "Its heat of solution on V3 is 7.48 eV, counted from rhombohedral Bi (space group R-3m). That is for the growth of the host that favours the solute most, with a chemical potential, counted from the element at 0 K, of −1.21 eV for V, in equilibrium with elemental C. The heat would be 7.53 eV on V2, 7.66 eV on V1, 8.19 eV on C2, 8.33 eV on C3, 8.39 eV on C1, 9.08 eV on C5 and 9.18 eV on C4, in the growth that favours each. So those differences needn't be site preferences. The Bi prefers the site of V3 to that of C2 by 1.77 eV where the host is grown poorest in V, and the site of C2 to that of V3 by 0.18 eV where it is poorest in C. None of the compounds of Bi that were calculated would form first in that growth, so the heat at saturation is the same. The higher the heat at saturation, the less dissolves.", "With the Bi on V3, relaxing moves the nearest atoms: 5 C by between 0.03 Å inwards and 0.17 Å outwards. The Bi ends 0.76 Å off the site, and as nearest neighbours has 5 C at 2.29 to 2.68 Å and 1 V at 2.71 Å. By the cell's stress and the host's bulk modulus, each atom of Bi would swell the crystal by 11.7 Å³, or 121% of a mean atom's volume. For the fixed cell's strain, 0.09 eV has been taken off its energy there. For a large misfit, larger cells changed the heats by up to 0.2 eV in our three tests, and may change them by more. This state has no moments, and no run started with one on the solute.", "On V2 the Bi would change the volume by +11.9 Å³, ends 0.72 Å off the site, and has 5 C at 2.30 to 2.66 Å and 2 V at 2.72 Å. On V1 it would change the volume by +10.7 Å³, ends 0.74 Å off the site, and has 5 C at 2.28 to 2.61 Å. On C2 it would change the volume by +18.8 Å³, and has 6 V at 2.42 to 2.51 Å. On C3 it would change the volume by +18.2 Å³, and has 6 V at 2.42 to 2.47 Å and 1 C at 2.85 Å.", "No site between the atoms was calculated. Each cell was relaxed again after the Bi had been pushed 0.3 Å off its place, so that no symmetry could hold it. That gained no more than 0.02 eV. A lower form may still have been missed. Zero-point motion and the entropy of vibrations are left out.", "The remaining notes are on the crystal's structure and ground state.", "Learned potentials relaxed some other structures of this formula and put them higher, and DFT didn't calculate them, so one may still be lower."]}, "run_times": {"this_property": ["Choice of a supercell: 1 s on 16 vCPUs (Intel Xeon).", "r²SCAN single point (33 atoms, 588 k-points): 97 s on 4 vCPUs (AMD EPYC 9R45).", "r²SCAN single point, 2 runs (33 atoms, 588 k-points): 50 to 51 s each on 16 vCPUs (AMD EPYC).", "r²SCAN relaxation in a fixed cell, 27 runs (99 atoms, 18 k-points): from 84 s (5 steps) to 9.4 min (spin-polarised, 5 steps) on 16 vCPUs, summing to 62 min.", "r²SCAN single point, 16 runs (99 atoms): from 1.8 min (18 k-points, spin-polarised) to 13 min (196 k-points, spin-polarised) on 16 vCPUs (AMD EPYC), summing to 90 min.", "Together these used 41 vCPU-hours.", "Its runs, timed or not, include those on the perfect crystal, but not any shared ones behind its elements' energies and its competing phases."]}}